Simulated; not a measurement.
{"formula": "CuMg2AlSe4", "space_group": "I-42m", "property": "point defect", "of": {"defect": "Cu on Mg's site"}, "method": {"name": "HSE06 supercell at one k-point, with the atoms held where r²SCAN left them after a search in PBEsol, and corrected for its size", "program": "VASP 6.6.1, with our DFT code for the band gap and the permittivities, and pydefect 0.10.1 for the correction", "known_error": "This sort of defect wasn't checked systematically, but donors' levels deeper than 0.1 eV were 0.3 eV from measured ones on average, and anion vacancies' 0.5 eV."}, "notes": ["Charges from +1 to −3 were calculated, in a supercell of 48 atoms whose images lie 10.8 Å apart. There, at one mean-value k-point, away from Γ, VASP relaxed 15 defect structures with PBEsol, and then, with r²SCAN, the best at each charge that the defect held. A relaxation stops, often at its first step in the second functional, once it is predicted to gain under 4 meV more in the first or 8 meV in the second, and that gain is counted. One that runs out of steps may have up to 50 meV left. The size correction (after Kumagai and Oba) uses a static permittivity of 7.5 to 7.7 by axis.", "VASP then ran HSE06 on four of the defect's structures and on the perfect cell, with the atoms held. Those are the states that were stable in r²SCAN or might become so, with any other spin that lay lowest in PBEsol but that neither of the two could hold, and the hybrid hasn't tested any other charge. The valence-band top is the perfect cell's highest level, moved by r²SCAN's step from its k-point to the true top, and the gap of 2.7 eV is HSE06's by our DFT code.", "Where Cu has a partly filled d or f shell, its levels are less sure, since its structures and spins come from semilocal functionals, and a hybrid too can misplace such a shell.", "Each charge's spin was chosen at a k-point that splits degenerate levels, and in PBEsol unless another came close there, so a higher one may be the true one. Only the nearest neighbours are listed, so longer bonds may be left out.", "The remaining notes are on the crystal's structure and ground state.", "r²SCAN puts Cu's and Ag's filled d levels too high, so such a compound's gap is typically 0.6 to 1.1 eV too narrow, and can close."], "caution": "Some of these results are doubtful; see the notes after them.", "structure": {"cell": {"a": 5.767, "c": 11.493}, "sites": [["Cu", "2a", 0, 0, 0], ["Mg", "4d", 0, 0.5, 0.25], ["Al", "2b", 0, 0, 0.5], ["Se", "8i", 0.2457, 0.2457, 0.3844]], "relaxed_in": "r²SCAN", "starting_structure": "a calculated one from the Alexandria database"}, "values": {"host_band_gap_eV": 2.72, "stable_charges": [1, 0, -1], "transition_levels": [{"charges": "+1/0", "above_valence_band_eV": 0.05, "below_conduction_band_eV": 2.67}, {"charges": "0/-1", "above_valence_band_eV": 0.76, "below_conduction_band_eV": 1.96}]}, "ground_state": {"method": "r²SCAN", "program": "our DFT code", "energy_above_hull_meV_per_atom": 18, "magnetic_order": "none"}, "notes_on_the_results": {"notes": ["As the Fermi level rises through the gap, the defect's charge goes from +1 to 0, then −1. (+1/0) lies 0.05 eV above the valence-band top and 2.67 eV below the conduction-band bottom. (0/−1) lies 0.76 eV above the valence-band top and 1.96 eV below the conduction-band bottom.", "Counting from the valence-band top, the study from r²SCAN's energies, in the same gap, has (+1/0) at 0.55 eV; (0/−1) at 1.16 eV. Not all of that study's levels are settled.", "At a charge of −1, it has 4 Se at 2.45 Å, where Mg had 4 Se at 2.56 Å. At a charge of 0, with one unpaired electron and 40% of the atoms' spin on one Cu, it has 4 Se at 2.44 to 2.47 Å, where Mg had 4 Se at 2.56 Å. At a charge of +1, with two unpaired electrons and 68% of the atoms' spin on four Cu and three Se, it has 4 Se at 2.44 Å, where Mg had 4 Se at 2.56 Å.", "The level (+1/0) lies so near the valence-band top that the charge +1 may not be stable. HSE06 often makes so wide a gap too narrow, by a few tenths of an eV or, in the widest, by over 2 eV, so levels may lie further from one edge or both than is given, and one just inside the true gap may be missed."]}, "run_times": {"this_property": ["Our DFT code, r²SCAN single point (8 atoms, 75 k-points): 10 s on 4 vCPUs (AMD EPYC).", "Our DFT code, HSE06 single point with band energies (8 atoms, 75 k-points, bands at 2 k-points): 40 s on 16 vCPUs (AMD EPYC).", "Our DFT code, r²SCAN single point with band energies (8 atoms, 5×5×5 k-mesh, bands at 4 k-points): 11 s on 4 vCPUs (AMD EPYC).", "Our DFT code, r²SCAN DFPT Γ-point phonons, permittivity and Born charges with their ground state (8 atoms, 75 k-points, further k-points of its own for the field's response): 34 s on 16 vCPUs (AMD EPYC).", "pydefect, finite-size charge corrections, 23 runs: 2 to 3 s each on 4 vCPUs, summing to 60 s.", "Its runs, timed or not, include those on the perfect crystal, and the semilocal search for the defect's structures."]}}